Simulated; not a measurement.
{"formula": "LiCe2Br8", "space_group": "C2/m", "property": "Bader charges", "method": {"name": "r²SCAN+rVV10, with Bader's analysis of the density", "program": "our DFT code", "known_error": "In our tests on over 100 crystals, our DFT code's and VASP's mean charges of an element differed by 0.01 e in the median, and by about 0.3 e at most, in perchlorates, where our DFT code's match a calculation with all the electrons."}, "notes": ["Sites are numbered by element in the order of the structure's list, and are given only where an element's atoms differ by 0.05 e or more.", "A Bader charge is not an oxidation state: in a salt it's usually smaller, and in an alloy it also counts how the atoms share the space.", "Our own script averages the atoms' charges, and gives any maximum of the density on a bond between two like atoms of a non-metal or metalloid to those atoms.", "Electrons between the atoms, as in an electride, count as an atom's unless the density has a maximum there.", "The remaining notes are on the crystal's structure and ground state.", "r²SCAN leaves the 4f electron of trivalent Ce at the Fermi level, which can make an insulator a metal. A partly filled 4f shell has several states in r²SCAN, and a calculation can end in one that is up to 0.1 eV per atom above the lowest.", "Without a U, r²SCAN+rVV10 can turn an insulating oxide or halide with moments into a metal.", "r²SCAN+rVV10 can give a metal moments that are too large, or that the real one lacks, and can choose the wrong order."], "caution": "The crystal's structure or ground state is in some doubt; see the notes after the results.", "values": {"mean_charges_e": {"Li": 0.91, "Ce": 2.02, "Br": -0.62}, "charges_of_unlike_sites_e": {"Br1": -0.54, "Br2": -0.65, "Br3": -0.62, "Br4": -0.66}, "mean_basin_volumes_Å3": {"Li": 3.8, "Ce": 19.3, "Br": 34.8}}, "structure": {"cell": {"a": 19.624, "b": 4.048, "c": 8.082, "beta": 92.74}, "sites": [["Li", "2a", 0, 0, 0], ["Ce", "4i", 0.3478, 0, 0.6943], ["Br", "4i", 0.0988, 0, 0.5153], ["Br", "4i", 0.1402, 0, 0.0319], ["Br", "4i", 0.2667, 0, 0.3262], ["Br", "4i", 0.491, 0, 0.7814]], "relaxed_in": "r²SCAN+rVV10", "starting_structure": "a calculated one from the Alexandria database"}, "ground_state": {"method": "r²SCAN+rVV10", "program": "our DFT code", "energy_above_hull_meV_per_atom": 27, "magnetic_order": "antiferromagnetic", "kind_of_order_is_decided_in_this_method": false}, "notes_on_the_results": {"notes": ["The remaining notes are on the crystal's structure and ground state.", "The crystal's relaxation moved far from the starting structure.", "The magnetic order is undecided, since the lowest states are too close to rank with confidence.", "The ground state's Fermi level lies about 0.1 eV above a gap of about 0.3 eV, with 1 electron between them for every 11 atoms."]}, "run_times": {"this_property": ["Our DFT code, r²SCAN+rVV10 single point with Bader charges (11 atoms, 288 k-points, spin-polarised): 3.0 min on 16 vCPUs (Intel Xeon)."]}}